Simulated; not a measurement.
{"property": "capture of carriers at a defect's level", "host": "β-Si₃N₄", "formula": "Si3N4", "space_group": "P6_3/m", "defect": "C on a site of Si next to Ge on a site of Si", "symbol": "C_Si–Ge_Si", "level": "(-1/-2)", "series": ["Capture at the levels of C_Si–Ge_Si in β-Si₃N₄", "Capture at the (-1/-2) level of C_Si in β-Si₃N₄, alone and with a neighbouring defect", "Capture at the (-1/-2) level of Ge_Si in β-Si₃N₄, alone and with a neighbouring defect"], "method": "Every value is calculated by DFT, and not measured, in our plane-wave PAW DFT code. Each is under its method's name: the screened hybrid HSE06; DD-r²SCAN, which is r²SCAN with a share of 1/ε∞ = 0.248 of unscreened exact exchange; the middle-range hybrid HISS; or plain r²SCAN, whose gap is too narrow. The cell has 168 sites, on r²SCAN's lattice, with one mean-value k-point and smooth cutoffs centred on 480 eV (HSE06 and HISS) and 510 eV (DD-r²SCAN and r²SCAN). Each charge's start came from a search of many sites, shapes and spins in r²SCAN and HSE06, on an earlier build. HSE06 relaxed those starts. To find two states that a downhill path joins, one charge's structure is then given the other charge and relaxed. Each method relaxed both states at those spins, and followed each along the line through the minima, with closed shells kept unpolarised. Lower electronic states were searched for at both minima's structures, and not at the other points. The points take a looser SCF tolerance than the default, which moved a test's energy by under 0.2 meV. Where the carrier leaves its orbital on the defect, the difference of the two curves is extended as a straight line. Levels have Kumagai and Oba's correction (Phys. Rev. B 89, 195205), and count from that method's own band edges. The ions beyond the cell are added, as a second vibration that a point charge displaces, to the relaxation energies, Huang–Rhys factors, light, barriers and cross-sections. Cross-sections follow Alkauskas, Yan and Van de Walle (Phys. Rev. B 90, 075202), on each method's anharmonic curves. All take HSE06's electron–phonon coupling with the bands within 26 meV of the edge, uncorrected for the cell's charge, and a point charge's Sommerfeld factor at HSE06's harmonic mean mass. That analysis is by our own code. There is no spin–orbit coupling, dispersion term, vibrational entropy or narrowing of the gap by vibrations.", "lab_check": {"result": "This kind missed most of the marks that were set before it was compared with measurements. Only its levels passed. The figures are HSE06's, mostly for Si, Ge and GaN, and no gate oxide or silicon nitride was checked.", "levels": "Passed in HSE06 and DD-r²SCAN, and missed in the other two. 55 of 57 were found, and missed by 0.13 eV on average (10% of the gap), and by up to 0.67. DD-r²SCAN's missed by 0.13, HISS's by 0.18 and r²SCAN's by 0.28. Differences within a host missed by 0.14 eV, which is 90% of their mean size, though those over 0.2 eV had the right sign in 93% of pairs. The only three in oxides (Ga₂O₃ and ZnO) were all about 0.4 eV too shallow (34 to 71% of their depth). HSE06's gaps of GaN and AlN are 8% too narrow, and the other hybrids' 5 to 16% too wide. Oxides' gaps may be further off.", "relaxation_energies": "Missed. 20 were too large by 0.17 eV on average (53% of the measured mean), as an offset and not a factor, and the other hybrids' were larger still. In GaN about 0.07 eV of that comes from how the measured ones are defined. Changes within a host were good to 28%, and those over 0.1 eV had the right sign in 96% of pairs. Ten phonon energies were 37% too low, largely as they leave out the ions beyond the cell.", "light": "Missed. All 16 energies were too low, by 0.45 eV on average (17%; DD-r²SCAN's missed by 12% and HISS's by 11%) and by up to 1.3 in ZnO, though changes over 0.2 eV within a host all had the right sign. Ten widths in GaN were within 11% on average, but their order was unreliable.", "cross_sections": "Missed badly. 30 of 44 got a value. The 16 that release under three times their relaxation energy were off by a median factor of 10, and by up to 10⁵. The other 14 were off by a median factor of about 6,000, and by up to 10¹⁰ or more, nearly all too low, as were all 7 at attractive centres.", "barriers": "Missed. The cross-sections' own had a value for only 11, which missed by 0.02 eV on average, or as much as their size. Of the 16 classical barriers on the curves, 8 were under 0.1 eV, and the rest were 0.12 to 2.3 eV. So a high barrier or a small cross-section here doesn't show that the real capture is slow."}, "known_error": "A random sample, of 69 levels of 25 defects, was repeated in HSE06 in a cell about twice as large, at one k-point. In gaps over 2 eV the levels moved by 0.3% of the gap on average, the relaxation energies by 1.5% of their mean and the barriers by 5% of theirs. In narrower gaps those were 1.3%, 7% and 27%, the last mostly in a few cases. Cross-sections typically moved under twofold, but at worst by over 10⁵ (in Ge). By the later, fuller set of those repeats, about one in nine distances between the minima, and one in seven Huang–Rhys factors, moved by 10% or more. Searching 26 crossings in all coordinates changed their barriers by about 20% of their mean, and lowered 5 by over 0.1 eV. In a small cell, VASP's HSE06 repeated 172 sums of the two relaxation energies to 0.3% of their mean in the wider gaps, and to 0.5% in the narrower. In one more it ended in another electronic state, and was 55% higher. A barrier that rests on an extended curve is rough. Searching 61 defects again, with three times the random moves, found a lower state at 7 of their 183 stable charges (4%).", "definitions": "Q is the mass-weighted distance along the straight line from the higher charge's minimum (x = 0) to the lower's (x = 1). A charge's relaxation energy is its energy at the other's structure above its own minimum. Its phonon energy is from the cell's curvature along Q about that minimum, and its Huang–Rhys factor counts the phonons in its relaxation. A barrier on the curves is the least classical energy at which the two states meet, with the carrier at its band's edge. Tunnelling or a crossing off the line can make a real activation energy far lower, and a repulsive centre's field adds to it. Marcus's is (released − λ)²/4λ, for the mean relaxation energy λ, where the two are within twofold. A capture is inverted if it releases more than the final charge's relaxation energy. Light's energies are vertical ones, between the level and that band's edge. They're given where they lie in the gap and both charges keep the carrier on the defect, and don't show that it glows. A width is at half height, for a Gaussian. It takes one vibration along the line for all those in the cell, and so is narrower than they would give wherever soft and stiff ones both take part. A cross-section is for direct capture by many phonons alone, into one final structure, and is the coefficient over √(3kT/m), with the density-of-states mass. It leaves out capture through excited or hydrogen-like states, other vibrations, Auger capture and light, so a real one can be far larger. The carrier is taken to be in its band, though many oxides trap holes by themselves. A host's atom between the sites, with an empty site beside it, has sometimes just swung aside by about 1 Å, with its bonds whole. A small v is a vacancy.", "band_gap_eV": {"HSE06": 5.77, "DD-r²SCAN": 6.95, "HISS": 6.62, "r²SCAN": 4.99}, "level_above_valence_band_eV": {"HSE06": 4.16, "DD-r²SCAN": 4.84, "HISS": 4.78, "r²SCAN": 3.6}, "distance_between_the_minima_u½Å": {"HSE06": 2.26, "DD-r²SCAN": 2.32, "HISS": 2.3, "r²SCAN": 2.3}, "longest_move_of_an_atom_Å": {"HSE06": 0.39, "DD-r²SCAN": 0.4, "HISS": 0.39, "r²SCAN": 0.4}, "part_of_each_relaxation_energy_from_ions_beyond_the_cell_eV": 0.21, "states": [{"charge": -1, "net_spin_μB": 1, "structure_in_HSE06": "One C lies 0.54 Å from a 4-fold site of Si, with 3 N at 1.43 to 1.45 Å. One Ge lies on a 4-fold site of Si, with 4 N at 1.81 to 1.88 Å. Those two atoms are 3.02 Å apart.", "relaxation_energy_eV": {"HSE06": 1.84, "DD-r²SCAN": 2.01, "HISS": 2.05, "r²SCAN": 1.81}, "phonon_energy_meV": {"HSE06": 51, "DD-r²SCAN": 53, "HISS": 54, "r²SCAN": 52}, "Huang_Rhys_factor": {"HSE06": 34.0, "DD-r²SCAN": 36.0, "HISS": 36.0, "r²SCAN": 33.0}}, {"charge": -2, "net_spin_μB": 0, "structure_in_HSE06": "One C lies 0.92 Å from a 4-fold site of Si, with 3 N at 1.48 to 1.50 Å and 1 Si at 1.94 Å. One Ge lies on a 4-fold site of Si, with 4 N at 1.81 to 1.87 Å. Those two atoms are 3.15 Å apart.", "relaxation_energy_eV": {"HSE06": 1.39, "DD-r²SCAN": 1.58, "HISS": 1.59, "r²SCAN": 1.33}, "phonon_energy_meV": {"HSE06": 73, "DD-r²SCAN": 77, "HISS": 77, "r²SCAN": 71}, "Huang_Rhys_factor": {"HSE06": 18.0, "DD-r²SCAN": 19.0, "HISS": 19.0, "r²SCAN": 17.0}}], "electron_capture": {"reaction": "C_Si–Ge_Si(-1) + e⁻ → C_Si–Ge_Si(-2)", "centre": "repulsive", "energy_released_eV": {"HSE06": 1.6, "DD-r²SCAN": 2.11, "HISS": 1.84, "r²SCAN": 1.39}, "barrier_on_the_curves_eV": {"HSE06": 0.02, "HISS": 0.03, "r²SCAN": 0.0}, "Marcus's_barrier_eV": {"HSE06": 0.0, "DD-r²SCAN": 0.01, "HISS": 0.0, "r²SCAN": 0.01}, "emitted_light_eV": {"HSE06": 0.21, "DD-r²SCAN": 0.53, "HISS": 0.25, "r²SCAN": 0.06}, "absorbed_light_that_frees_the_carrier_eV": {"HSE06": 3.44, "DD-r²SCAN": 4.12, "HISS": 3.9, "r²SCAN": 3.2}, "direct_multiphonon_cross_section_at_300_K_cm²": {"HSE06": 2.6e-16, "DD-r²SCAN": 3.4e-17, "HISS": 2.2e-16, "r²SCAN": 4.4e-16}, "its_range_among_the_hybrids_in_decades": 0.9, "in_HSE06": {"coupling_eV_per_u½Å": 0.15, "coupling_taken_at": "C_Si–Ge_Si(-2)", "Sommerfeld_factor_at_300_K": 0.0019, "coefficient_at_300_K_cm³_per_s": 3.6e-09, "cross_section_cm²": {"150 K": 3.8e-17, "450 K": 6.3e-16}, "its_activation_energy_near_300_K_eV": 0.06}}, "hole_capture": {"reaction": "C_Si–Ge_Si(-2) + h⁺ → C_Si–Ge_Si(-1)", "centre": "attractive", "energy_released_eV": {"HSE06": 4.16, "DD-r²SCAN": 4.84, "HISS": 4.78, "r²SCAN": 3.6}, "barrier_rests_on_an_extended_curve_in": "HSE06, DD-r²SCAN, HISS and r²SCAN", "Marcus's_barrier_eV": {"HSE06": 1.0, "DD-r²SCAN": 1.29, "HISS": 1.2, "r²SCAN": 0.65}, "emitted_light_eV": {"HSE06": 2.33, "DD-r²SCAN": 2.83, "HISS": 2.73, "r²SCAN": 1.79}, "its_width_at_0_K_eV": {"HSE06": 0.81, "DD-r²SCAN": 0.86, "HISS": 0.87, "r²SCAN": 0.78}, "absorbed_light_that_frees_the_carrier_eV": {"HSE06": 5.56, "DD-r²SCAN": 6.42, "HISS": 6.37, "r²SCAN": 4.93}, "doubts_on_the_cross_section": "An attractive centre often captures much faster through its hydrogen-like states.", "direct_multiphonon_cross_section_at_300_K_cm²": {"HSE06": 1.7e-19, "DD-r²SCAN": 1.6e-21, "HISS": 9e-21, "r²SCAN": 5e-17}, "its_range_among_the_hybrids_in_decades": 2.0, "in_HSE06": {"coupling_eV_per_u½Å": 0.057, "coupling_taken_at": "C_Si–Ge_Si(-1)", "Sommerfeld_factor_at_300_K": 41.0, "coefficient_at_300_K_cm³_per_s": 1.9e-12, "cross_section_cm²": {"150 K": 2e-19, "450 K": 3e-19}, "its_activation_energy_near_300_K_eV": 0.02}}, "agreement_between_methods": {"the_level_lies": {"in the gap's upper half": "HSE06, DD-r²SCAN, HISS and r²SCAN"}, "the_lower_barrier_on_the_curves_is": {"the electron's": "HSE06, DD-r²SCAN, HISS and r²SCAN"}, "the_electron's_capture_is": {"inverted": "HSE06, DD-r²SCAN, HISS and r²SCAN"}, "the_hole's_capture_is": {"inverted": "HSE06, DD-r²SCAN, HISS and r²SCAN"}, "range_of_λ_among_the_hybrids_as_percent_of_its_mean": 12}, "atoms_in_HSE06": {"orbital_that_takes_the_carrier": "By Löwdin's projections at x = 0.5 and one k-point, which can make like atoms differ, it has 49% on C1 (mostly p), 7% on Ge1 (mostly s), 6% on N2 (mostly p) and 6% on Si1 (mostly p), and 2% on the half of the atoms that is furthest from the defect.", "bonds_and_near_distances_that_change_most_Å_from_-1_to_-2": ["Si1–C1 2.494 → 1.940", "Si1–N7 1.739 → 1.885", "N3–Si2 1.772 → 1.705", "N2–C1 1.436 → 1.497", "N1–C1 1.429 → 1.476", "N3–C1 1.451 → 1.496"], "columns": "atom | place at x = 0, in Å from the defect's middle | move to x = 1, in Å | moments at x = 0 and 1, in μB | Bader charges likewise", "nearest_atoms": ["C1 | 1.04 0.56 0.93 | -0.01 -0.16 0.35 | 0.49 0.00 | 1.12 0.49", "Ge1 | -1.04 -0.56 -0.93 | 0.02 0.03 0.03 | 0.04 0.00 | 2.21 2.20", "N1 | -0.17 -0.14 0.68 | -0.04 0.01 0.03 | 0.05 0.00 | -1.73 -1.72", "N2 | 2.26 -0.13 0.61 | 0.01 -0.02 0.02 | 0.07 0.00 | -1.92 -1.96", "N3 | 1.03 1.65 1.90 | 0.05 0.14 -0.04 | 0.05 0.00 | -1.95 -1.95", "N4 | -0.31 -0.14 -2.53 | 0.00 0.00 0.01 | 0.01 0.00 | -2.15 -2.16", "N5 | -1.39 -2.39 -0.94 | 0.00 0.02 0.00 | 0.00 0.00 | -2.17 -2.18", "N6 | -2.78 0.10 -0.95 | 0.00 0.00 0.00 | 0.01 0.00 | -2.18 -2.19", "Si1 | 1.02 0.81 3.41 | -0.01 -0.10 -0.21 | 0.04 0.00 | 3.18 3.16", "Si2 | 0.80 3.40 1.84 | 0.01 0.06 -0.02 | 0.02 0.00 | 3.17 3.18", "N7 | 1.00 1.79 4.85 | -0.01 -0.05 -0.08 | 0.01 0.00 | -2.40 -2.37"]}, "curves_in_HSE06": {"columns": "x | Q in u½Å | the cell's energy in eV above its own minimum, of C_Si–Ge_Si(-1) | of C_Si–Ge_Si(-2). Brackets mark a point that the curve leaves out, as one charge's electrons are changing their state there or before it, and a dash one that wasn't obtained.", "points": ["-1.06 | -2.40 | 2.605 | (4.510)", "-0.81 | -1.82 | 1.416 | 3.265", "-0.56 | -1.27 | 0.631 | 2.373", "-0.32 | -0.72 | 0.187 | 1.754", "0.00 | 0.00 | 0.000 | 1.188", "0.25 | 0.57 | 0.089 | 0.832", "0.50 | 1.13 | 0.347 | 0.479", "0.75 | 1.70 | 0.825 | 0.156", "1.00 | 2.26 | 1.632 | 0.000", "1.25 | 2.84 | 2.889 | 0.257", "1.38 | 3.11 | (3.651) | 0.627", "1.54 | 3.47 | (4.675) | 1.437", "1.69 | 3.81 | – | 2.646"]}, "host_crystal": {"primitive_cell_Å": ["0.0000 0.0000 -2.9061", "3.8027 -6.5865 0.0000", "-7.6055 0.0000 0.0000"], "supercell_matrix": [[0, 2, 1], [0, 1, -1], [-4, -1, 0]], "nearest_image_Å": 13.2, "means_over_directions_in_r²SCAN": {"optical_permittivity": 4.02, "static_permittivity": 7.75, "mean_longitudinal_optical_phonon_meV": 130}, "masses_of_one_band_and_valley_in_HSE06": {"electron": {"density_of_states": 0.71, "harmonic_mean": 0.47}, "hole": {"density_of_states": 1.0, "harmonic_mean": 0.96}}}, "run_times": ["HSE06 relaxation and search for lower electronic states in our DFT code, 3 runs (168 atoms): 17 to 21 s each on one H100.", "HSE06 in our DFT code: both charges' relaxations, the points of both curves, and the searches for lower electronic states (168 atoms): 152 s on one H100.", "HSE06 relaxation of the perfect supercell, and band edges in the primitive cell, in our DFT code (168 atoms): 27 s on one H200.", "HSE06 electron–phonon couplings with the band edges in our DFT code (168 atoms): 123 s on one H100.", "DD-r²SCAN in our DFT code: both charges' relaxations, the points of both curves, and the searches for lower electronic states (168 atoms): 170 s on one H100.", "DD-r²SCAN relaxation of the perfect supercell, and band edges in the primitive cell, in our DFT code (168 atoms): 17 s on one H200.", "HISS in our DFT code: both charges' relaxations, the points of both curves, and the searches for lower electronic states (168 atoms): 203 s on one H100.", "HISS relaxation of the perfect supercell, and band edges in the primitive cell, in our DFT code (168 atoms): 37 s on one H200.", "r²SCAN in our DFT code: both charges' relaxations, the points of both curves, and the searches for lower electronic states (168 atoms): 550 s on 32 vCPUs (Intel Xeon 6975P-C).", "r²SCAN relaxation of the perfect supercell, and band edges in the primitive cell, in our DFT code (168 atoms): 12 s on 32 vCPUs (AMD EPYC)."]}